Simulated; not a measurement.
{"formula": "BaScSe2", "space_group": "R-3m", "property": "electric field gradients and quadrupole couplings", "method": {"name": "r²SCAN+rVV10", "program": "dft", "known_error": "In our tests on 74 crystals, 83 quadrupole couplings of various elements lay typically 10% from the measured ones, and within 25% four times in five, though small ones can be far off."}, "notes": ["The gradients are for atoms at rest. Vzz is the tensor's principal value of largest size. A coupling is the size of eQVzz/h, for the isotope's tabulated quadrupole moment Q (Stone, IAEA, INDC(NDS)-0833, 2021)."], "caution": "Some of these results are doubtful; see the notes after them.", "structure": {"cell": {"a": 4.111, "c": 21.661}, "sites": [["Ba", "3a", 0, 0, 0], ["Sc", "3b", 0, 0, 0.5], ["Se", "6c", 0, 0, 0.2337]], "relaxed_in": "r²SCAN+rVV10", "starting_structure": "a calculated one from the Alexandria database"}, "values": {"sites": {"Ba": {"Vzz_1e21_V_per_m2": -8.6, "asymmetry": 0.0, "isotope": "137Ba", "quadrupole_coupling_size_MHz": 49.1, "highest_NQR_line_MHz": 24.5}, "Sc": {"Vzz_1e21_V_per_m2": 0.09, "asymmetry": 0.0, "Vzz_axis": "along c", "isotope": "45Sc", "quadrupole_coupling_size_MHz": 0.466, "highest_NQR_line_MHz": 0.1}, "Se": {"Vzz_1e21_V_per_m2": -1.62, "asymmetry": 0.0}}}, "ground_state": {"method": "r²SCAN+rVV10", "program": "dft", "energy_above_hull_meV_per_atom": 83, "magnetic_order": "none"}, "notes_on_the_results": {"notes": ["At Ba and Se, a coarser mesh of k-points may change the gradient by up to a quarter, or by 0.04 × 10²¹ V/m² where it is small."]}, "run_times": {"this_property": ["r²SCAN+rVV10 single point with electric field gradients, 2 runs (4 atoms): 11 s (10,800 k-points) and 19 s (4,000 k-points) on 16 vCPUs."]}}